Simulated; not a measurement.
{"formula": "LaNi2GeN", "space_group": "Cmcm", "property": "orbital make-up of the electronic states", "method": {"name": "r²SCAN, with Löwdin's projections of the states", "program": "our DFT code", "known_error": "In our tests on 61 crystals, our DFT code and VASP agreed within 0.05 eV on a centre and 1 point on a share nine times in ten, but another choice of orbitals often changes a share by 10 to 60% of itself, and typically moves a centre by 0.1 eV, or by 0.3 for an early metal's d and 0.7 for a metal's p."}, "notes": ["Our DFT code projects the states on free atoms' orbitals, made orthogonal by Löwdin's method, and our own script averages over energy, so counts and shares are approximate.", "A shell's centre is the mean energy of the middle 80% of its filled states, over all its element's atoms, and its marks are the means around their 10% and 90% points. Its count includes its share of the bonds, so a formally empty shell has one too.", "What a shell has below the lowest energy that is counted, as in the 2s bands of N, O and F, is left out, so its count can be short.", "Energies are from the Fermi level, and states are counted down to −12 eV, or −17 for Ge 4s. A shell may have gaps between its marks, so its centre is a mean and needn't be a level. Weight in a distant band can pull a mark far out, and the centre too.", "Densities of states are of both spins, and are converged to about 5%, except beside narrow peaks and in dips. Those at the Fermi level are averaged over about 0.1 eV, so beside a steep edge they take in its tail.", "The rest of the states lies in shells that aren't named, such as most elements' outer s, or in no orbital, as between the atoms. Most metals' empty p shells aren't projected on, so their neighbours' counts and shares take in part of that weight.", "The d shell of La is wide enough to take in part of the neighbours' states, so its weight in the filled states and at the Fermi level can be too high.", "The f shell of La is empty in the free atom, so its count is mixed in from other states, and its weight in the filled states and at the Fermi level depends much on the projection."], "values": {"filled_shells": {"La 5d": {"electrons_per_atom": 1.9, "centre_eV": -2.85, "lower_mark_eV": -6.9, "upper_mark_eV": -0.6}, "La 4f": {"electrons_per_atom": 0.2, "centre_eV": -1.91, "lower_mark_eV": -4.7, "upper_mark_eV": -0.2}, "Ni 3d": {"electrons_per_atom": 8.8, "centre_eV": -2.0, "lower_mark_eV": -3.8, "upper_mark_eV": -0.6}, "Ge 4s": {"electrons_per_atom": 1.4, "centre_eV": -9.28, "lower_mark_eV": -10.3, "upper_mark_eV": -5.5}, "Ge 4p": {"electrons_per_atom": 3.0, "centre_eV": -3.47, "lower_mark_eV": -5.4, "upper_mark_eV": -1.1}, "N 2p": {"electrons_per_atom": 4.0, "centre_eV": -3.32, "lower_mark_eV": -5.2, "upper_mark_eV": -0.6}}, "states_at_the_fermi_level_per_eV_per_atom": 0.49, "mean_states_per_eV_per_atom_in_ranges_from_the_fermi_level": {"−1.5 to 0 eV": 1.05, "−0.3 to 0 eV": 0.74, "0 to 0.3 eV": 0.4, "0 to 1.5 eV": 0.42}, "shares_at_the_fermi_level_percent": {"Ni 3d": 51, "N 2p": 17, "Ge 4p": 13, "La 5d": 10, "La 4f": 4, "Ge 4s": 1, "the rest": 5}, "states_at_the_fermi_level_per_eV_per_atom_of_its_element": {"La 5d": 0.23, "La 4f": 0.091, "Ni 3d": 0.62, "Ge 4s": 0.034, "Ge 4p": 0.32, "N 2p": 0.41}}, "structure": {"cell": {"a": 3.677, "b": 11.357, "c": 6.99}, "sites": [["La", "4c", 0, 0.4607, 0.25], ["Ni", "8f", 0, 0.1669, 0.0532], ["Ge", "4c", 0, 0.731, 0.25], ["N", "4a", 0, 0, 0]], "relaxed_in": "r²SCAN", "starting_structure": "a calculated one from the Alexandria database"}, "ground_state": {"method": "r²SCAN", "program": "our DFT code", "energy_above_hull_meV_per_atom": 45, "magnetic_order": "none"}, "notes_on_the_results": {"notes": ["Within 1.5 eV of the Fermi level the density of states, per eV and atom and averaged over about 0.1 eV, is highest (1.68) at −1.35 eV. It stays above half of that from −2.53 to −0.83 eV, which reaches beyond those 1.5 eV. Within 1.5 eV of the Fermi level it is lowest (0.34) at the upper end of that range."]}, "run_times": {"this_property": ["Our DFT code, r²SCAN single point with density of states (10 atoms, 500 k-points, 3,610-point k-mesh for the density of states): 40 s on 16 vCPUs (AMD EPYC)."]}}